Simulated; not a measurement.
{"formula": "Ag3Al", "space_group": "R3", "property": "relaxed structure and formation energy", "method": {"name": "r²SCAN", "program": "dft", "known_error": "On alloys and other crystals with few anions or none in our tests, it missed measured formation enthalpies by 0.05 eV per atom and volumes by 1.5% on average. Its competing phases and elements may have used any of our builds. Put on one zero, their energies agreed within 0.13 meV per atom in nine of ten, but about one magnetic run in fifty ended in another state."}, "notes": ["A learned potential took the relaxation's first steps, and DFT finished it. No distortion of lower symmetry was looked for, except any that an order of spins or orbitals brings, so the crystal may be unstable against one.", "The hull is built from a list of measured and predicted phases of these elements, in the same method. Most of those were relaxed by a learned potential and then loosely by DFT, which in a few left the potential's cell as it was.", "In our tests the cohesive energies of 22 transition metals missed by 0.4 eV per atom on average, and a compound carries its elements' errors in proportion.", "The states at the Fermi level are averaged over about 0.1 eV.", "A label such as Ag1 counts that element's sites, in the structure's order.", "The formation energy is relative to fcc Ag and fcc Al.", "The relaxed crystal is itself among the listed phases, one from the Materials Project."], "values": {"formation_energy_eV_per_atom": -0.064, "energy_above_hull_meV_per_atom": 0, "cohesive_energy_eV_per_atom": 3.11, "band_gap_eV": 0.0, "states_at_fermi_level_per_eV_per_atom": 0.16, "unenhanced_sommerfeld_coefficient_mJ_per_K2_per_mol_of_atoms": 0.37, "density_g_per_cm3": 8.68, "volume_Å3_per_atom": 16.77, "magnetic_order": "none", "dimensions_of_bonding": 3, "is_polar": true, "nearest_neighbours_Å": {"Ag–Al": 2.58, "Al–Al": 2.7}, "neighbours": {"Ag1": "4 Al (2 at 2.77, 1 at 2.93 and 1 at 2.96 Å) and 9 Ag (8 at 2.88 to 3.01 and 1 at 3.44 Å)", "Ag2": "3 Al (1 at 2.74, 1 at 2.92 and 1 at 2.93 Å) and 9 Ag at 2.84 to 3.01 Å", "Ag3": "4 Al at 2.74 to 3.07 Å and 9 Ag (8 at 2.87 to 2.96 and 1 at 3.44 Å)", "Ag4": "3 Al (1 at 2.58 and 2 at 2.59 Å) and 9 Ag at 2.84 to 2.96 Å [distorted icosahedron]", "Ag5": "4 Al at 2.78 to 3.00 Å and 8 Ag at 2.87 to 2.95 Å", "Al1": "3 Al at 2.70 Å and 9 Ag (3 at 2.77, 3 at 2.85 and 3 at 2.91 Å) [icosahedron]", "Al2": "12 Ag at 2.59 to 3.07 Å [distorted icosahedron]", "Al3": "11 Ag at 2.58 to 3.00 Å and 1 Al at 2.70 Å [icosahedron]"}, "lowest_mixture_of_other_formulas": [{"formula": "Ag4Al", "space_group": "P2_13", "share_of_atoms": 0.625, "formation_energy_eV_per_atom": -0.062, "structure_is_by_analogy": true}, {"formula": "Ag2Al", "space_group": "P-62m", "share_of_atoms": 0.375, "formation_energy_eV_per_atom": -0.055, "structure_is_by_analogy": true}], "energy_above_that_mixture_meV_per_atom": -4}, "measured": ["Measured on Ag3Al (Mn type (cP20), P4332): density 8.7 g/cm³."], "structure": {"cell": {"a": 9.855, "c": 11.961}, "sites": [["Ag", "9b", 0.008, 0.8345, 0], ["Ag", "9b", 0.0539, 0.1922, 0.6162], ["Ag", "9b", 0.0938, 0.3468, 0.8328], ["Ag", "9b", 0.1266, 0.7481, 0.439], ["Ag", "9b", 0.1904, 0.0601, 0.3846], ["Al", "3a", 0, 0, 0.1847], ["Al", "3a", 0, 0, 0.8157], ["Al", "9b", 0.0323, 0.5783, 0.8963]], "relaxed_in": "r²SCAN", "before_relaxation": {"source": "a calculated one from the Materials Project", "space_group": "R3", "cell": {"a": 9.845, "c": 11.981}, "sites": [["Ag", "9b", 0.0081, 0.8344, 0], ["Ag", "9b", 0.0539, 0.1927, 0.6166], ["Ag", "9b", 0.0946, 0.348, 0.8327], ["Ag", "9b", 0.127, 0.7486, 0.4391], ["Ag", "9b", 0.1904, 0.06, 0.3844], ["Al", "3a", 0, 0, 0.1843], ["Al", "3a", 0, 0, 0.8162], ["Al", "9b", 0.0319, 0.5783, 0.8965]]}}, "notes_on_the_results": {"notes": ["Another structure of this formula, one built by analogy with a form of Cu₃Al, in space group Pmmn, lies 31 meV per atom above the crystal.", "No lower state came from starting with parallel spins.", "Its electrons could fill whole bands, but these overlap the next by at least 1.56 eV."]}, "run_times": {"relaxation_and_ground_state": ["The learned potential PET-MAD, first guess at the structure, which DFT may not use (20 atoms): 10 s on 4 vCPUs (Intel Xeon).", "r²SCAN single point, 4 runs (20 atoms): from 27 s (108 k-points, light settings) to 74 s (250 k-points) on 4 vCPUs (Intel Xeon), summing to 3.2 min.", "r²SCAN single point (20 atoms, 108 k-points, spin-polarised, light settings): 11 s on 16 vCPUs (AMD EPYC).", "r²SCAN relaxation (20 atoms, 112 k-points, 4 steps): 3 s on one H100 GPU.", "r²SCAN single point with band energies (20 atoms, 128 k-points, bands at 136 k-points): 26 s on 16 vCPUs (AMD EPYC).", "Together these used 23 vCPU-minutes and 3 s of an H100."]}}